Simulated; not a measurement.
{"formula": "Sc3Au", "space_group": "Immm", "property": "orbital make-up of the electronic states", "method": {"name": "r²SCAN, with Löwdin's projections of the states", "program": "our DFT code", "known_error": "In our tests on 61 crystals, our DFT code and VASP agreed within 0.05 eV on a centre and 1 point on a share nine times in ten, but another choice of orbitals often changes a share by 10 to 60% of itself, and typically moves a centre by 0.1 eV, or by 0.3 for an early metal's d and 0.7 for a metal's p."}, "notes": ["Our DFT code projects the states on free atoms' orbitals, made orthogonal by Löwdin's method, and our own script averages over energy, so counts and shares are approximate.", "A shell's centre is the mean energy of the middle 80% of its filled states, over all its element's atoms, and its marks are the means around their 10% and 90% points. Its count includes its share of the bonds, so a formally empty shell has one too.", "Energies are from the Fermi level, and states are counted down to −12 eV, or −17 for Sc 3d. A shell may have gaps between its marks, so its centre is a mean and needn't be a level. Weight in a distant band can pull a mark far out, and the centre too.", "Densities of states are of both spins, and are converged to about 5%, except beside narrow peaks and in dips. Those at the Fermi level are averaged over about 0.1 eV, so beside a steep edge they take in its tail.", "The rest of the states lies in shells that aren't named, such as most elements' outer s, or in no orbital, as between the atoms. Most metals' empty p shells aren't projected on, so their neighbours' counts and shares take in part of that weight.", "The d shell of Sc is wide enough to take in part of the neighbours' states, so its weight in the filled states and at the Fermi level can be too high.", "These states are calculated without spin–orbit coupling, which would split Au 5d."], "values": {"filled_shells": {"Sc 3d": {"electrons_per_atom": 1.9, "centre_eV": -1.2, "lower_mark_eV": -4.4, "upper_mark_eV": -0.2}, "Au 5d": {"electrons_per_atom": 9.5, "centre_eV": -5.27, "lower_mark_eV": -5.6, "upper_mark_eV": -4.8}}, "states_at_the_fermi_level_per_eV_per_atom": 0.71, "mean_states_per_eV_per_atom_in_ranges_from_the_fermi_level": {"−1.5 to 0 eV": 0.89, "−0.3 to 0 eV": 0.97, "0 to 0.3 eV": 0.71, "0 to 1.5 eV": 1.23}, "shares_at_the_fermi_level_percent": {"Sc 3d": 78, "Au 5d": 3, "the rest": 19}, "states_at_the_fermi_level_per_eV_per_atom_of_its_element": {"Sc 3d": 0.74, "Au 5d": 0.077}}, "structure": {"cell": {"a": 3.516, "b": 4.823, "c": 10.243}, "sites": [["Sc", "2a", 0, 0, 0], ["Sc", "4j", 0.5, 0, 0.2836], ["Au", "2c", 0.5, 0.5, 0]], "relaxed_in": "r²SCAN", "starting_structure": "a calculated one from the Alexandria database"}, "ground_state": {"method": "r²SCAN", "program": "our DFT code", "energy_above_hull_meV_per_atom": 91, "magnetic_order": "none"}, "notes_on_the_results": {"notes": ["Within 1.5 eV of the Fermi level the density of states, per eV and atom and averaged over about 0.1 eV, is highest (2.06) at +0.75 eV. It stays above half of that from +0.53 to +1.23 eV. Within 1.5 eV of the Fermi level it is lowest (0.38) at the lower end of that range.", "The remaining notes are on the crystal's structure and ground state.", "Another structure of this formula, one from Alexandria in space group Pnma, lies 61 meV per atom below the crystal."]}, "run_times": {"this_property": ["Our DFT code, r²SCAN single point with density of states (4 atoms, 11×11×11 k-mesh, 20×20×20 k-mesh for the density of states): 20 s on 16 vCPUs (Intel Xeon)."]}}